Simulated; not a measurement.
{"formula": "BeGeAs2", "space_group": "I-42d", "property": "point defect", "of": {"defect": "interstitial As"}, "method": {"name": "HSE06 supercell at one k-point, with the atoms held where r²SCAN left them after a search in PBEsol, and corrected for its size", "program": "VASP 6.6.1, with our DFT code for the band gap and the permittivities, our DFT code for the step to the valence-band top, and pydefect 0.10.1 for the correction", "known_error": "This sort of defect wasn't checked systematically, but donors' levels deeper than 0.1 eV were 0.3 eV from measured ones on average, and anion vacancies' 0.5 eV. Any check of this hybrid's levels against measurement, here or in the notes, used r²SCAN's step from the supercell's highest filled level to the valence-band top. None was repeated with the hybrid's own step, which is used here. That step is calculated in our DFT code, and is taken to be the same in VASP."}, "notes": ["Charges from +3 to −3 were calculated, in a supercell of 48 atoms whose images lie 10.1 Å apart. There, at one mean-value k-point, away from Γ, VASP relaxed 24 defect structures with PBEsol, and then, with r²SCAN, the best at each charge that the defect held. A relaxation stops, often at its first step in the second functional, once it is predicted to gain under 4 meV more in the first or 8 meV in the second, and that gain is counted. One that runs out of steps may have up to 50 meV left. The size correction (after Kumagai and Oba) uses a static permittivity of 12.1 to 12.3 by axis.", "Each charge's spin was chosen in PBEsol, at a k-point that splits degenerate levels, so a higher one may be the true one. Only its likeliest places were calculated, so a lower one may have been missed. Only the nearest neighbours are listed, so longer bonds may be left out."], "structure": {"cell": {"a": 5.4, "c": 10.849}, "sites": [["Be", "4a", 0, 0, 0], ["Ge", "4b", 0, 0, 0.5], ["As", "8d", 0.2217, 0.25, 0.125]], "relaxed_in": "r²SCAN", "starting_structure": "a calculated one from the Materials Project"}, "values": {"host_band_gap_eV": 1.3, "stable_charges": [1, 0, -1], "transition_levels": [{"charges": "+1/0", "above_valence_band_eV": 0.37, "below_conduction_band_eV": 0.93}, {"charges": "0/-1", "above_valence_band_eV": 0.69, "below_conduction_band_eV": 0.6}]}, "ground_state": {"method": "r²SCAN", "program": "our DFT code", "energy_above_hull_meV_per_atom": 0, "magnetic_order": "none"}, "notes_on_the_results": {"notes": ["VASP then ran HSE06 on four of the defect's structures and on the perfect cell, with the atoms held. Those are the states that were stable in r²SCAN or might become so, and the hybrid hasn't tested any other charge. The valence-band top is the perfect cell's highest level, moved by HSE06's own step from its k-point to the true top, and the gap of 1.3 eV is HSE06's by our DFT code. The step from the perfect cell's highest filled level to the valence-band top is 0.67 eV, by two HSE06 runs in our DFT code on r²SCAN's structures: the perfect supercell at its one k-point, and the crystal's own cell on a k-mesh. Having only one k-point shifts that level, usually downwards through the exact exchange, and counting the step from it cancels that error.", "As the Fermi level rises through the gap, the defect's charge goes from +1 to 0, then −1. (+1/0) lies 0.37 eV above the valence-band top and 0.93 eV below the conduction-band bottom. (0/−1) lies 0.69 eV above the valence-band top and 0.60 eV below the conduction-band bottom.", "Counting from the valence-band top, the study from r²SCAN's energies, in the same gap, has (+1/0) at 0.36 eV; (0/−1) at 0.66 eV.", "At a charge of −1, it has 1 Ge at 2.29 Å, 1 Be at 2.33 Å and 1 As at 2.34 Å, and one As atom has moved 0.9 Å away from it. At a charge of 0, with one unpaired electron and 42% of the atoms' spin on one As, it has 1 Ge at 2.30 Å, 1 As at 2.32 Å and 1 Be at 2.43 Å, and one As atom has moved 0.9 Å away from it. At a charge of +1, it has 2 Be at 2.11 to 2.47 Å and 2 As at 2.33 to 2.56 Å, and one As atom has moved 0.8 Å away from it.", "The remaining notes are on the crystal's structure and ground state.", "At its size, the gap in r²SCAN is typically 20 to 40% too narrow, by our tests, and can be under half the real one."]}, "run_times": {"this_property": ["Our DFT code, r²SCAN single point (8 atoms, 75 k-points): 8 s on 4 vCPUs (AMD EPYC).", "Our DFT code, HSE06 single point with band energies (8 atoms, 5×5×5 k-mesh, bands at 4 k-points): 63 s on 16 vCPUs (AMD EPYC).", "Our DFT code, r²SCAN single point with band energies (8 atoms, 147 k-points, bands at 4 k-points): 8 s on 4 vCPUs (AMD EPYC).", "Our DFT code, r²SCAN DFPT Γ-point phonons, permittivity and Born charges with their ground state (8 atoms, 147 k-points, 8×8×8 k-mesh for the density and further k-points of its own for the field's response): 3.5 min on 4 vCPUs (Intel Xeon 6975P-C).", "pydefect, finite-size charge corrections, 31 runs: 2 to 4 s each on 4 vCPUs (Intel Xeon), summing to 69 s.", "Our DFT code, HSE06 single point of the perfect supercell for the step to the valence-band top (48 atoms, 1 k-point): 16 s on 16 vCPUs (Intel Xeon).", "Our DFT code, HSE06 single point with band edges for the step to the valence-band top (8 atoms, 125 k-points): 17 s on 16 vCPUs (Intel Xeon).", "Its runs, timed or not, include those on the perfect crystal, and the semilocal search for the defect's structures."]}}